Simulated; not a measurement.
{"formula": "LaRhPdSb2", "space_group": "P4/nmm", "property": "relaxed structure and formation energy", "method": {"name": "r²SCAN", "program": "dft", "known_error": "On compounds other than oxides and halides in our tests, it missed measured formation enthalpies by 0.06 eV per atom and volumes by 1.6% on average. Its competing phases and elements may have used any of our builds. Put on one zero, their energies agreed within 0.13 meV per atom in nine of ten, but about one magnetic run in fifty ended in another state."}, "notes": ["A learned potential took the relaxation's first steps, and DFT finished it. No distortion of lower symmetry was looked for, except any that an order of spins or orbitals brings, so the crystal may be unstable against one.", "The values with spin–orbit coupling rest on a further run, with no atom moved. All the others leave it out.", "The hull is built from a list of measured and predicted phases of these elements, in the same method. Most of those were relaxed by a learned potential and then loosely by DFT, which in a few left the potential's cell as it was.", "In our tests the cohesive energies of 22 transition metals missed by 0.4 eV per atom on average, and a compound carries its elements' errors in proportion.", "The states at the Fermi level are averaged over about 0.1 eV.", "A label such as Sb1 counts that element's sites, in the structure's order.", "Our list of phases has no other structure of this formula, so none was compared."], "structure": {"origin_choice": 2, "cell": {"a": 4.625, "c": 10.421}, "sites": [["La", "2c", 0.25, 0.25, 0.2466], ["Rh", "2c", 0.25, 0.25, 0.6157], ["Pd", "2a", 0.75, 0.25, 0], ["Sb", "2b", 0.75, 0.25, 0.5], ["Sb", "2c", 0.25, 0.25, 0.8642]], "relaxed_in": "r²SCAN", "before_relaxation": {"source": "a calculated one from the Open Quantum Materials Database", "space_group": "P4/nmm", "origin_choice": 2, "cell": {"a": 4.625, "c": 10.524}, "sites": [["La", "2c", 0.25, 0.25, 0.2465], ["Rh", "2c", 0.25, 0.25, 0.6184], ["Pd", "2a", 0.75, 0.25, 0], ["Sb", "2b", 0.75, 0.25, 0.5], ["Sb", "2c", 0.25, 0.25, 0.8646]]}}, "values": {"formation_energy_eV_per_atom": -0.99, "energy_above_hull_meV_per_atom": 0, "cohesive_energy_eV_per_atom": 4.7, "band_gap_eV": 0.0, "states_at_fermi_level_per_eV_per_atom": 0.4, "unenhanced_sommerfeld_coefficient_mJ_per_K2_per_mol_of_atoms": 0.94, "density_g_per_cm3": 8.82, "volume_Å3_per_atom": 22.29, "magnetic_order": "none", "formation_energy_with_spin_orbit_eV_per_atom": -0.985, "band_gap_with_spin_orbit_eV": 0.0, "states_at_fermi_level_with_spin_orbit_per_eV_per_atom": 0.4, "dimensions_of_bonding": 3, "is_polar": false, "nearest_neighbours_Å": {"Rh–Sb": 2.59, "Pd–Sb": 2.71, "La–Pd": 3.46}, "neighbours": {"La": "4 Pd at 3.46 Å, 8 Sb (4 at 3.47 and 4 at 3.51 Å) and 4 Rh at 3.57 Å [1 more Sb at 3.99 Å]", "Rh": "5 Sb (1 at 2.59 and 4 at 2.61 Å) and 4 La at 3.57 Å", "Pd": "4 Sb at 2.71 Å, 4 Pd at 3.27 Å and 4 La at 3.46 Å", "Sb1": "4 Rh at 2.61 Å, 4 Sb at 3.27 Å and 4 La at 3.51 Å", "Sb2": "1 Rh at 2.59 Å, 4 Pd at 2.71 Å and 4 La at 3.47 Å [1 more La at 3.99 Å]"}, "lowest_mixture_of_other_formulas": [{"formula": "LaPdSb", "space_group": "P6_3/mmc", "share_of_atoms": 0.6, "formation_energy_eV_per_atom": -1.268, "structure_is_from": "the Materials Project"}, {"formula": "RhSb", "space_group": "Pnma", "share_of_atoms": 0.4, "formation_energy_eV_per_atom": -0.524, "structure_is_from": "the Materials Project"}], "energy_above_that_mixture_meV_per_atom": -20}, "notes_on_the_results": {"notes": ["The formation energy is relative to double hcp La, fcc Rh, fcc Pd (ferromagnetic in r²SCAN, unlike the real metal; the moments lower that metal by about 10 meV per Pd atom) and rhombohedral Sb.", "The relaxed crystal is itself among the listed phases, one from OQMD.", "No lower state came from starting with parallel or opposed spins."]}, "run_times": {"relaxation_and_ground_state": ["The learned potential PET-MAD, first guess at the structure, which DFT may not use (10 atoms): 16 s on 4 vCPUs (AMD EPYC).", "r²SCAN single point, 9 runs: from 11 s (10 atoms, 75 k-points, spin-polarised) to 38 s (20 atoms, 72 k-points, spin-polarised, light settings) on 4 vCPUs (AMD EPYC), summing to 3.2 min.", "r²SCAN single point, 2 runs (20 atoms, 72 k-points, spin-polarised, light settings): 15 to 23 s each on 16 vCPUs (AMD EPYC).", "r²SCAN relaxation (10 atoms, 192 k-points, 5 steps): 9 s on 16 vCPUs (AMD EPYC).", "r²SCAN single point with band energies (10 atoms, 196 k-points, bands at 121 k-points): 13 s on 16 vCPUs (AMD EPYC).", "r²SCAN single point with density of states (10 atoms, 147 k-points, 1,176-point k-mesh for the density of states): 10 s on 16 vCPUs (AMD EPYC).", "r²SCAN+SOC single point with density of states (10 atoms, 147 k-points, 1,176-point k-mesh for the density of states): 29 s on 16 vCPUs (AMD EPYC).", "Together these used 40 vCPU-minutes."]}}